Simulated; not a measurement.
{"material": "amorphous SiO₂/largely crystalline HfO₂ with an oxide layer of 50% Nb and 50% Y", "family": "dipole layers between amorphous silica and largely crystalline hafnia", "design": {"dopant": "Nb", "codopant": "Y", "share": 50}, "added_cations_1e14_per_cm2": {"Nb": 3.63, "Y": 3.63}, "method": "Learned potentials made this structure. NEP89 quenched the two films, and PET-MAD relaxed them, and then, with every mass set to 25 u, melted the middle of the stack at 5000 K, held it at 3200 K for 4.5 ps, cooled it to 1400 K in 9 ps and then to 100 K, and relaxed it. r²SCAN at 500 eV (PAW, Γ point, dipole correction) then relaxed it for up to 12 steps, towards 0.12 eV/Å. Atoms tagged 0 stayed where the potentials put them, and those tagged 2 moved as one body. The undoped stacks' and crystalline oxides' values were calculated beforehand in the DFT code, with the same PAW files. A threshold shift is the vacuum step of a blank, which is the same stack with a layer of HfO₂, less this stack's.", "check_against_measurements": "This method missed its check: for six elements, differences between mean shifts were 0.32 V off, where 0.25 was allowed and predicting no change gives 0.44. That supports a large change's direction, and not its size. The other quantities are unchecked. No measured shift was compared for Nb. Measured with Y alone, in other stacks: −0.14 V for 0.1 nm of its oxide, and −0.22 V for 0.7 nm (Zheng et al., IEEE Transactions on Electron Devices, 2022).", "limits": "There is no silicon channel, gate metal or fixed charge, and the layer was put at the interface by hand. The potentials have no explicit long-range electrostatics. PET-MAD's energies favour large dipoles more than r²SCAN's do, so it probably exaggerates differences between layers. The slab's free faces can set its gap. The melt's height is fixed by an assumed volume for each oxide, which the added thickness mostly repeats.", "note": "This is one small glass. Its step scatters from glass to glass by 0.6 to 1.2 V, depending on the layer, so only the mean of many is a prediction. A state's shares are as the DFT code divides it among the atoms, and another division would give other shares.", "zero_of_the_shifts": "The blank only adds HfO₂ to HfO₂, which should shift nothing, yet its vacuum step lies 0.26 ± 0.05 V from that of the stack with no layer, for an unknown cause. So the zero of these shifts is unsure by about that much, and those from the blank were mostly more negative than the measured ones. This layer's mean shift is negative from the blank and positive from the stack with no layer, so the calculation doesn't show which way it moves a threshold.", "threshold_shift_of_all_cells_V": {"mean": -0.158, "standard_error": 0.061, "cells": 126, "mean_from_the_stack_with_no_layer": 0.104}, "r2SCAN": {"vacuum_step_hafnia_less_silica_eV": -2.036, "slab_gap_eV": 3.646, "highest_filled_state_shares": {"O": 0.95, "Si": 0.03, "Hf": 0.0, "Y": 0.01, "Nb": 0.01}, "lowest_empty_state_shares": {"O": 0.33, "Si": 0.02, "Hf": 0.03, "Y": 0.01, "Nb": 0.61}, "threshold_shift_V": 0.418, "largest_force_left_eV_per_angstrom": 0.35, "dopants": {"Nb": {"effective_coordination_number": 4.99, "oxygen_bond_angstrom": 1.952, "share_of_its_oxygens_on_Si": 0.45, "share_of_its_oxygens_on_Hf": 0.4}, "Y": {"effective_coordination_number": 5.19, "oxygen_bond_angstrom": 2.255, "share_of_its_oxygens_on_Si": 0.37, "share_of_its_oxygens_on_Hf": 0.68}}, "Si_O_Si_bridges": 41, "oxygens_on_one_Si": 14, "O_O_bonds": 0}, "structure_from_the_learned_potentials": {"cell_angstrom": [10.5, 10.5, 29.0], "elements": "O O O O Si O Si O O O O O Si O O Si Si Si O Si Si O O O Si O Si O O Si O O O Si O O O O O Si Si O O Si O O O O O Si Si O O O O O O Si Si O Si O O O Si Si O O Si O O Si O O Hf Hf O O O O O O O O O Hf Hf O Hf O Hf Hf Hf Hf O O Hf O Hf O O O O O O O O Hf Hf O Hf Hf Hf O O O Hf O O O O O O Hf O Hf O O O O O O Hf Hf O O O Hf O O O O Hf Hf Y O Y Nb O O O O Nb O O Y O O Nb O Y O Nb O O O O O", "tags": "101100001101111010111001000011101101111100010001011101000000111001010010112112121122211212111222212212111212222211222221211211111212212111122212111111111111111111111111", "positions_angstrom": [[3.329, 8.843, 9.397], [8.443, 6.073, 7.545], [6.248, 3.997, 11.766], [3.339, 8.902, 14.213], [9.724, 2.888, 8.026], [2.887, 0.908, 7.73], [4.263, 3.494, 6.698], [10.034, 6.24, 5.535], [0.101, 8.746, 10.091], [3.03, 0.984, 10.2], [4.219, 4.968, 6.031], [9.062, 6.408, 9.999], [3.73, 1.663, 8.859], [4.858, 7.045, 10.461], [8.267, 8.068, 11.73], [7.697, 0.242, 5.556], [1.227, 1.614, 13.477], [8.454, 5.959, 5.911], [8.844, 3.447, 11.608], [1.461, 5.824, 11.283], [5.512, 4.239, 13.194], [3.634, 6.554, 7.893], [2.22, 6.694, 5.729], [1.329, 8.865, 16.508], [1.938, 1.7, 6.644], [7.77, 4.581, 5.321], [6.352, 8.117, 5.815], [4.83, 7.526, 5.671], [7.553, 4.243, 9.481], [6.05, 0.527, 10.198], [6.952, 1.757, 10.747], [3.028, 2.708, 5.942], [8.896, 8.712, 8.401], [8.721, 5.303, 8.931], [8.655, 2.882, 6.838], [9.842, 2.191, 9.598], [5.92, 8.49, 14.291], [5.833, 5.77, 13.559], [0.816, 4.328, 11.036], [10.306, 3.008, 11.008], [7.491, 9.409, 8.199], [9.236, 10.458, 5.112], [0.541, 7.594, 7.629], [3.392, 9.914, 10.661], [6.641, 9.567, 5.083], [3.904, 3.24, 8.29], [10.012, 4.357, 8.661], [6.977, 9.84, 9.647], [6.643, 8.289, 7.398], [3.593, 7.176, 9.448], [7.4, 3.336, 10.866], [2.488, 9.201, 11.783], [7.672, 0.173, 7.19], [2.764, 1.063, 13.238], [0.144, 10.117, 7.397], [0.609, 8.67, 5.228], [5.844, 3.1, 6.527], [0.024, 8.908, 8.478], [0.727, 7.261, 6.029], [7.322, 1.73, 5.003], [9.579, 7.652, 10.918], [2.416, 6.174, 12.544], [2.257, 6.351, 9.975], [1.306, 0.767, 5.472], [0.179, 10.134, 5.767], [4.696, 9.381, 14.928], [0.671, 2.4, 7.445], [0.491, 2.002, 12.095], [3.73, 6.478, 6.296], [7.495, 7.1, 5.269], [5.255, 1.146, 8.937], [7.357, 3.101, 5.91], [7.755, 3.258, 17.967], [2.732, 0.228, 18.598], [7.479, 7.112, 23.568], [1.041, 3.814, 19.932], [10.464, 5.418, 16.349], [8.626, 1.862, 23.996], [7.783, 7.293, 18.028], [8.953, 3.613, 22.183], [7.663, 1.92, 20.156], [10.317, 8.812, 20.321], [3.376, 5.358, 23.994], [0.979, 3.609, 21.991], [0.94, 8.861, 23.949], [1.188, 10.39, 19.889], [9.18, 1.821, 18.516], [8.628, 8.86, 23.997], [6.536, 3.594, 19.861], [6.227, 3.614, 21.984], [3.941, 8.993, 18.568], [3.996, 1.826, 18.375], [1.236, 7.064, 19.89], [7.479, 3.612, 23.57], [3.382, 8.865, 23.993], [6.186, 8.863, 23.938], [4.818, 8.864, 22.463], [10.39, 5.456, 20.405], [10.07, 8.862, 22.474], [3.381, 1.862, 23.992], [5.193, 7.223, 18.44], [3.698, 3.612, 22.175], [9.062, 9.208, 16.364], [0.316, 0.626, 14.362], [2.404, 5.353, 19.876], [3.702, 7.112, 22.183], [2.393, 8.769, 20.114], [4.818, 1.864, 22.463], [7.482, 0.11, 23.57], [0.937, 1.863, 23.951], [10.07, 1.863, 22.475], [2.232, 3.61, 23.573], [6.543, 0.149, 19.88], [5.258, 0.193, 18.307], [8.951, 7.115, 22.178], [6.182, 5.363, 23.94], [2.232, 7.112, 23.574], [6.228, 7.11, 21.982], [0.981, 7.115, 21.989], [5.155, 5.382, 20.29], [3.702, 0.115, 22.176], [2.284, 2.839, 18.684], [4.649, 8.879, 16.499], [2.236, 0.111, 23.575], [0.464, 8.59, 13.987], [6.574, 7.054, 19.882], [10.406, 7.115, 18.271], [0.047, 1.804, 20.202], [5.009, 1.874, 20.273], [0.934, 5.366, 23.942], [2.374, 5.098, 17.15], [8.624, 5.365, 23.993], [4.815, 5.361, 22.465], [3.978, 5.535, 18.387], [6.186, 1.865, 23.937], [5.083, 8.969, 20.29], [10.243, 1.604, 16.73], [8.914, 5.419, 17.828], [7.668, 5.306, 19.63], [8.954, 0.112, 22.184], [0.98, 0.111, 21.994], [6.229, 0.111, 21.984], [9.02, 8.853, 18.573], [10.066, 5.365, 22.469], [1.182, 3.372, 16.564], [2.66, 7.29, 18.166], [6.246, 3.807, 16.39], [0.078, 10.125, 16.021], [3.744, 2.407, 16.313], [2.093, 6.77, 14.995], [0.278, 6.908, 11.772], [4.862, 0.505, 14.724], [1.387, 6.715, 16.609], [5.099, 3.624, 18.366], [3.974, 3.634, 13.137], [6.259, 7.159, 16.181], [10.218, 3.766, 18.389], [1.754, 2.805, 14.518], [3.86, 2.143, 14.379], [4.997, 10.186, 11.171], [6.17, 7.525, 12.166], [0.011, 10.301, 18.292], [1.96, 7.99, 13.272], [4.963, 5.509, 16.57], [7.7, 5.392, 16.283], [5.903, 3.1, 14.371], [7.992, 0.15, 18.387], [7.625, 8.823, 20.095]]}, "structure_after_r2SCAN": {"cell_angstrom": [10.5, 10.5, 29.0], "elements": "O O O O Si O Si O O O O O Si O O Si Si Si O Si Si O O O Si O Si O O Si O O O Si O O O O O Si Si O O Si O O O O O Si Si O O O O O O Si Si O Si O O O Si Si O O Si O O Si O O Hf Hf O O O O O O O O O Hf Hf O Hf O Hf Hf Hf Hf O O Hf O Hf O O O O O O O O Hf Hf O Hf Hf Hf O O O Hf O O O O O O Hf O Hf O O O O O O Hf Hf O O O Hf O O O O Hf Hf Y O Y Nb O O O O Nb O O Y O O Nb O Y O Nb O O O O O", "tags": "101100001101111010111001000011101101111100010001011101000000111001010010112112121122211212111222212212111212222211222221211211111212212111122212111111111111111111111111", "positions_angstrom": [[3.309, 8.901, 9.344], [8.443, 6.073, 7.545], [6.293, 4.191, 11.55], [3.775, 9.189, 13.722], [9.724, 2.888, 8.026], [2.887, 0.908, 7.73], [4.263, 3.494, 6.698], [10.034, 6.24, 5.535], [0.173, 8.739, 10.068], [3.04, 1.034, 10.179], [4.219, 4.968, 6.031], [9.062, 6.406, 10.018], [3.738, 1.677, 8.834], [4.866, 7.15, 10.396], [8.372, 8.229, 11.663], [7.697, 0.242, 5.556], [1.484, 1.761, 13.208], [8.454, 5.959, 5.911], [8.854, 3.495, 11.533], [1.472, 5.893, 11.263], [5.593, 4.585, 12.94], [3.634, 6.554, 7.893], [2.22, 6.694, 5.729], [1.824, 9.466, 16.33], [1.938, 1.7, 6.644], [7.77, 4.581, 5.321], [6.352, 8.117, 5.815], [4.83, 7.526, 5.671], [7.577, 4.21, 9.356], [6.042, 0.562, 10.17], [6.909, 1.806, 10.743], [3.028, 2.708, 5.942], [8.893, 8.722, 8.45], [8.734, 5.318, 8.917], [8.655, 2.882, 6.838], [9.813, 2.189, 9.568], [6.306, 8.921, 14.045], [5.954, 6.103, 13.272], [0.829, 4.403, 11.01], [10.316, 3.081, 10.918], [7.491, 9.409, 8.199], [9.236, 10.458, 5.112], [0.541, 7.594, 7.629], [3.369, 9.959, 10.61], [6.641, 9.567, 5.083], [3.904, 3.24, 8.29], [10.012, 4.357, 8.661], [6.965, 9.853, 9.65], [6.643, 8.289, 7.398], [3.592, 7.235, 9.408], [7.416, 3.377, 10.77], [2.386, 9.268, 11.694], [7.672, 0.173, 7.19], [3.038, 1.363, 12.894], [0.144, 10.117, 7.397], [0.609, 8.67, 5.228], [5.844, 3.1, 6.527], [0.024, 8.908, 8.478], [0.727, 7.261, 6.029], [7.322, 1.73, 5.003], [9.639, 7.673, 10.886], [2.493, 6.23, 12.507], [2.259, 6.433, 9.966], [1.306, 0.767, 5.472], [0.179, 10.134, 5.767], [5.008, 9.763, 14.583], [0.671, 2.4, 7.445], [0.56, 2.059, 11.934], [3.73, 6.478, 6.296], [7.495, 7.1, 5.269], [5.257, 1.135, 8.89], [7.357, 3.101, 5.91], [8.081, 3.692, 17.616], [3.107, 0.752, 18.313], [7.895, 7.637, 23.216], [1.413, 4.336, 19.583], [10.891, 5.929, 15.97], [9.042, 2.387, 23.644], [8.164, 7.809, 17.732], [9.369, 4.138, 21.831], [8.053, 2.432, 19.828], [10.715, 9.327, 19.989], [3.792, 5.883, 23.642], [1.395, 4.134, 21.638], [1.356, 9.386, 23.597], [1.583, 10.913, 19.576], [9.514, 2.337, 18.22], [9.044, 9.385, 23.644], [6.905, 4.096, 19.478], [6.643, 4.139, 21.631], [4.278, 9.497, 18.206], [4.353, 2.333, 18.025], [1.632, 7.56, 19.514], [7.895, 4.137, 23.218], [3.798, 9.39, 23.64], [6.602, 9.388, 23.585], [5.234, 9.389, 22.111], [10.764, 5.986, 20.041], [10.486, 9.388, 22.122], [3.797, 2.388, 23.64], [5.561, 7.741, 18.099], [4.114, 4.137, 21.823], [9.479, 9.645, 16.143], [0.755, 0.599, 14.067], [2.788, 5.864, 19.562], [4.118, 7.638, 21.831], [2.764, 9.267, 19.75], [5.234, 2.389, 22.11], [7.898, 0.636, 23.217], [1.353, 2.389, 23.599], [10.486, 2.388, 22.123], [2.648, 4.136, 23.221], [6.889, 0.654, 19.521], [5.617, 0.704, 17.93], [9.367, 7.64, 21.826], [6.597, 5.888, 23.588], [2.648, 7.637, 23.222], [6.644, 7.636, 21.629], [1.396, 7.64, 21.637], [5.555, 5.875, 19.929], [4.117, 0.64, 21.824], [2.655, 3.329, 18.4], [4.918, 9.336, 16.16], [2.652, 0.637, 23.222], [0.91, 8.153, 14.368], [6.949, 7.538, 19.525], [10.778, 7.625, 17.921], [0.416, 2.339, 19.889], [5.406, 2.39, 19.921], [1.35, 5.892, 23.589], [2.684, 5.586, 16.875], [9.04, 5.89, 23.64], [5.231, 5.887, 22.113], [4.328, 6.029, 18.003], [6.602, 2.39, 23.584], [5.448, 9.505, 19.937], [10.556, 2.093, 16.368], [9.374, 5.991, 17.47], [8.054, 5.793, 19.249], [9.37, 0.637, 21.831], [1.396, 0.636, 21.642], [6.645, 0.636, 21.631], [9.387, 9.359, 18.304], [10.482, 5.89, 22.116], [1.536, 3.876, 16.226], [3.026, 7.776, 17.795], [6.673, 4.328, 16.012], [0.456, 10.644, 15.894], [3.888, 2.795, 16.002], [3.079, 7.107, 14.871], [0.294, 6.931, 11.785], [5.124, 0.887, 14.397], [1.792, 7.297, 16.136], [5.461, 4.106, 17.971], [4.063, 3.989, 12.898], [6.647, 7.683, 15.926], [10.571, 4.268, 18.032], [1.909, 2.978, 14.239], [4.06, 2.476, 14.099], [4.986, 10.192, 11.128], [6.256, 7.88, 11.959], [0.356, 10.876, 18.027], [2.317, 8.017, 13.217], [5.367, 6.0, 16.249], [8.11, 5.924, 15.963], [6.024, 3.474, 14.121], [8.352, 0.646, 18.069], [7.984, 9.328, 19.787]]}, "run_times": ["melt and quench of 2 cells with the learned potential PET-MAD, 64 runs (168 atoms): 2,430 to 6,181 s each on 4 vCPUs (AMD EPYC, Intel Xeon).", "r²SCAN relaxation, 128 runs (168 atoms): 105 to 1,023 s each on 16 vCPUs (AMD EPYC, Intel Xeon).", "HSE06 single point, 4 runs (168 atoms): 433 to 1,474 s each on 16 vCPUs (AMD EPYC, Intel Xeon)."]}